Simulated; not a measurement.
{"formula": "TlNpVO6", "space_group": "C2", "property": "magnetic ground state among collinear orders", "method": {"name": "r²SCAN+U (U = 1 eV on Np and 1 eV on V)", "program": "dft", "known_error": "Our tests don't give its error for the magnetic order of a compound of Np or Pu, and it can choose the wrong order, or give one to a crystal that really has none."}, "notes": ["The moments are spins alone, and a site's is that within a sphere whose radius is about 0.4 of its atom's shortest bond.", "A label such as O2 counts that element's sites, in the structure's order.", "The values with spin–orbit coupling rest on a further run, with no atom moved and the spins started along c. All the others leave it out. A small change in an actinide's spin doesn't show that the coupling matters little.", "The moments on neptunium are the spins alone, without the orbital moment, which opposes the spin and is usually as large or larger. The real moments on neptunium, and their order, may be quite different, or they may vanish.", "With spin–orbit coupling a gap in r²SCAN+U is usually too narrow, so it needn't be nearer the real one than the gap without."], "caution": "Some of these results are doubtful; see the notes after them.", "values": {"magnetic_order": "ferromagnetic", "kind_of_order_is_decided_in_this_method": false, "net_moment_μB_per_formula_unit": 1.0, "magnetisation_T": 0.071, "site_moments_μB": {"Np": 0.81, "O2": -0.04}, "with_spin_orbit": {"sizes_of_spin_moments_μB": {"Np": 0.75}, "net_spin_moment_μB_per_formula_unit": 0.93}, "without_it_on_the_same_k_points": {"sizes_of_spin_moments_μB": {"Np": 0.81}, "net_spin_moment_μB_per_formula_unit": 1.0}, "list_of_orders": [{"order": "spins opposed in all of the Np–Np pairs at 5.00 Å, none at 5.95 Å and half at 6.11 Å", "energy_meV_per_magnetic_atom": -0.1}, {"order": "spins opposed in all of the Np–Np pairs at 5.00 Å, all at 5.95 Å and half at 6.11 Å", "energy_meV_per_magnetic_atom": -0.1}, {"order": "spins opposed in none of the Np–Np pairs at 5.00 Å, all at 5.95 Å and none at 6.11 Å", "energy_meV_per_magnetic_atom": 0.0}, {"order": "parallel spins", "energy_meV_per_magnetic_atom": 0}]}, "structure": {"cell": {"a": 5.001, "b": 11.142, "c": 5.946, "beta": 96}, "sites": [["Tl", "2a", 0, 0, 0], ["Np", "2b", 0, 0.709, 0.5], ["V", "2b", 0, 0.4296, 0.5], ["O", "4c", 0.1435, 0.5317, 0.3372], ["O", "4c", 0.2516, 0.7097, 0.7336], ["O", "4c", 0.2452, 0.8494, 0.3468]], "relaxed_in": "r²SCAN+U (U = 1 eV on Np and 1 eV on V)", "starting_structure": "a calculated one from the Alexandria database"}, "ground_state": {"method": "r²SCAN+U", "program": "dft", "energy_above_hull_meV_per_atom": 20}, "notes_on_the_results": {"notes": ["By their coarse meshes of k-points, the list's energies can be several meV off.", "The lowest orders that were compared lie within 1 meV per magnetic atom of each other, so in this method the crystal would order only below about 10 K, if at all, unless other pairs of spins couple more strongly.", "The magnetic order is undecided, since the lowest states are too close to rank with confidence. One of them has opposed spins and no net moment, and the values are for another.", "No state is clearly lower than this one, of those found from seven collinear starts. The list's distances and energies, per Np, are from rougher runs with fewer k-points, on the structure relaxed from parallel spins. With the full k-points, and relaxed only where that promised a gain, the best other state lies 0.1 meV per Np lower. That is so slight that parallel spins are shown by convention. The gap depends on the order: in r²SCAN+U and on the same k-points, another state, with opposed spins and no net moment, has a gap that is 0.09 eV wider. The list leaves out further states, from 0.0 up.", "The electrons with a U may settle in several states, and this is the lowest that a search found in this cell."]}}